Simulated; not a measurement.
{"formula": "InAsS3", "space_group": "Pnma", "property": "point defect", "of": {"defect": "As vacancy"}, "method": {"name": "r²SCAN+rVV10 supercell at one k-point, searched from several starting structures in PBEsol, corrected for its size, and set against HSE06's band edges", "program": "VASP 6.6.1, with our DFT code for the band edges and the permittivity, and pydefect 0.10.1 for the correction"}, "notes": ["Charges from +1 to −3 were calculated, in a supercell of 60 atoms whose images lie 9.5 Å apart. There, at one mean-value k-point, away from Γ, VASP relaxed 24 defect structures with PBEsol, and then, with r²SCAN+rVV10, the best at each charge that the defect held. A relaxation stops, often at its first step in the second functional, once it is predicted to gain under 4 meV more in the first or 8 meV in the second, and that gain is counted. One that runs out of steps may have up to 50 meV left. The size correction (after Kumagai and Oba) uses a static permittivity of 12 to 30 by axis.", "Only the nearest neighbours are listed, so longer bonds may be left out.", "The remaining notes are on the crystal's structure and ground state.", "The gap in r²SCAN+rVV10 is typically 20 to 30% too narrow, by our tests."], "caution": "Some of these results are doubtful; see the notes after them.", "structure": {"cell": {"a": 9.501, "b": 3.68, "c": 13.216}, "sites": [["In", "4c", 0.1467, 0.25, 0.0414], ["As", "4c", 0.0479, 0.25, 0.634], ["S", "4c", 0.0011, 0.25, 0.8794], ["S", "4c", 0.1583, 0.25, 0.4807], ["S", "4c", 0.3162, 0.25, 0.2001]], "relaxed_in": "r²SCAN+rVV10", "starting_structure": "a guess, made by putting other elements into another crystal's structure, and relaxing or resizing it with learned potentials"}, "values": {"host_band_gap_eV": 1.66, "stable_charges": [1, -1, -3], "further_charges_may_be_stable": true, "transition_levels": [{"charges": "+1/-1", "above_valence_band_eV": 1.21, "below_conduction_band_eV": 0.45}, {"charges": "-1/-3", "above_valence_band_eV": 1.25, "below_conduction_band_eV": 0.41}], "formation_energy_with_fermi_level_at_valence_band_top_eV": {"+1": -0.07, "-1": 2.36, "-3": 4.85}, "formation_energy_with_fermi_level_in_mid_gap_eV": 0.76, "growth_for_these_energies": {"favours_the_defect": "most", "chemical_potentials_from_elements_at_0_K_eV": {"As": -0.43}, "in_equilibrium_with": ["the phases into which the crystal would decompose, in its place", "elemental S", "solid As₂S₃ from the Materials Project"]}, "opposite_growth": {"chemical_potentials_from_elements_at_0_K_eV": {"As": -0.12}, "in_equilibrium_with": ["the phases into which the crystal would decompose, in its place", "solid As₂S₃ from the Materials Project", "solid As₄S₄ from the Materials Project"], "adds_to_formation_energy_eV": 0.31}}, "ground_state": {"method": "r²SCAN+rVV10", "program": "our DFT code", "energy_above_hull_meV_per_atom": 43, "magnetic_order": "none"}, "notes_on_the_results": {"notes": ["Aligned by the mean electrostatic potential, HSE06's valence-band top lies 0.32 eV below r²SCAN+rVV10's, and its conduction-band bottom 0.24 eV above r²SCAN+rVV10's, whose gap is 1.10 eV with the supercell's settings. Unless it is said below, a deep level stays put while those edges move, so its depth changes by that edge's shift.", "The level (+1/−1) takes more than one electron at once (negative U), and there the charge 0 lies 0.28 eV higher with its electron self-trapped (and its self-interaction taken out). The level (−1/−3) takes more than one electron at once (negative U), and there the charge −2 lies 0.15 eV higher.", "At a charge of −3, its 3 nearest S (at first 2.28 to 2.41 Å away) move about 0.3 Å outwards. At a charge of −1, its 3 nearest S (at first 2.28 to 2.41 Å away) move by up to 0.5 Å outwards and 0.8 Å inwards, and two S have formed a bond of 2.10 Å. At a charge of +1, one S atom nearby moves 2.4 Å, into the empty site, and then has 2 S at 2.07 Å.", "These energies put the crystal 43 meV per atom above its competing phases of other formulas, so it is taken as level with them, which narrows the chemical potentials' range or fixes them.", "The following capture's numbers are only for information, and aren't settled, since the energy of one of its two charges isn't. At a charge of −3 the defect can capture a hole from the valence-band top, which frees 1.09 eV. Its luminescence isn't settled, since with the atoms held the charge of −2 didn't stay on the defect, so these numbers are only for information. The atoms then move, by 4.4 amu^½ Å in mass-weighted distance, and give 0.24 eV to phonons, so the emission peaks at 0.85 eV. Of that relaxation, 0.11 eV is the correction for the cell's size, mostly for the ions' polarisation beyond it. The motion and its forces are only those within the cell. By the forces that set off that motion, the phonons' mean energy is 13 meV, and so the Huang–Rhys factor is 19. That makes the band 0.13 eV wide at half its height in the cold, and 0.27 eV at 300 K. The two states' parabolas cross 0.75 eV up, which is the classical barrier to capture without light. Any error in HSE06's gap passes into these energies. This capture is at the level (−2/−3), 1.09 eV above the valence-band top and 0.57 eV below the conduction-band bottom. That isn't among the levels above, since the state at a charge of −2 misses being stable by 0.15 eV where it comes nearest. In that state, with one unpaired electron and 67% of the atoms' spin on two S, its 3 nearest S (at first 2.28 to 2.41 Å away) move by 0.1 to 0.6 Å outwards.", "At a charge of −1 at least one starting structure didn't settle, or rearranged the whole cell, and is left out. At a charge of −1 or above, the vacancy's holes can bond the anions around it in many ways. So further starting structures brought those anions together, or moved one towards the empty site. The most promising new structures, if any, were also relaxed in r²SCAN+rVV10, and count where it finds them clearly lower. A still lower one isn't ruled out.", "With the Fermi level at the valence-band top, In on As's site and a distant vacancy of In together cost 0.8 eV less, so there this vacancy may turn into such a pair. With the Fermi level at the valence-band top, S on As's site and a distant vacancy of S together cost 0.7 eV less, so there this vacancy may turn into such a pair.", "These numbers aren't settled, and are only for information. With the Fermi level at the valence-band top, the formation energy came out at 3.75 eV at a charge of −2.", "With the Fermi level at the valence-band top, the formation energy is 1.43 eV at a charge of 0. By these runs that charge is never stable.", "With the Fermi level less than 0.07 eV above the valence-band top, or less than 0.04 eV below the conduction-band bottom, its energy is below zero, so it would form until it had pushed the Fermi level back.", "The remaining notes are on the crystal's structure and ground state.", "An estimate puts this formula's other structure higher. It rests on a stored DFT result in our DFT code's r²SCAN, shifted by a fit to the scale of our DFT code's r²SCAN+rVV10. Only the shift depends on a structure that a learned potential relaxed."], "on_the_method": {"known_error": "This sort of defect wasn't checked systematically, but donors' levels deeper than 0.1 eV were 0.4 eV from measured ones on average, and anion vacancies' 0.6 eV; formation energies were 0.5 eV off for Schottky and Frenkel pairs, nearly all in halides, and a like calculation of neutral oxygen vacancies was 0.8 eV off."}}, "run_times": {"this_property": ["Our DFT code, r²SCAN single point, 2 runs (20 atoms): 17 s (20 k-points) and 25 s (84 k-points) on 4 vCPUs (AMD EPYC).", "Our DFT code, r²SCAN single point with band energies (20 atoms, 20 k-points, bands at 68 k-points): 10 s on 16 vCPUs (AMD EPYC).", "Our DFT code, r²SCAN single point with band energies, 3 runs (20 atoms, 20 k-points): from 14 s (bands at 7 k-points) to 28 s (bands at 18 k-points) on 4 vCPUs (AMD EPYC), summing to 58 s.", "Our DFT code, HSE06 single point with band energies (20 atoms, 32 k-points, bands at 3 k-points): 3.2 min on 32 vCPUs (Intel Xeon).", "Our DFT code, r²SCAN single point with band energies (20 atoms, 48 k-points, bands at 4 k-points): 23 s on 4 vCPUs (Intel Xeon).", "Our DFT code, r²SCAN DFPT Γ-point phonons, permittivity and Born charges with their ground state (20 atoms, 60 k-points, further k-points of its own for the field's response): 4.6 min on 16 vCPUs (Intel Xeon).", "pydefect, finite-size charge corrections, 34 runs: 2 to 4 s each on 4 vCPUs, summing to 92 s.", "Its runs, timed or not, include those on the perfect crystal, and any on an element, but not those behind its hull of competing phases."]}}